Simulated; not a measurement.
{"material": "amorphous As₂₀Te₆₀S₁₃Se₇", "nominal_atomic_percent": {"As": 20.0, "S": 13.0, "Se": 7.0, "Te": 60.0}, "how_its_cells_were_made": "A learned potential (a NEP) cooled 6 melts of about 100 atoms (starting temperature 1200 K) at 0.7 K/ps, under 0.3 GPa, and another, PET-MAD, annealed them. VASP, in r²SCAN+rVV10 without spin, then relaxed each glass's atoms and volume at 0 K. The melts were cooled under a load, which was chosen to bring six trial glasses near their measured densities. So fast a quench leaves more disorder than a real glass has, and the composition may really crystallise or unmix.", "cell": "Number 1 of 6. One cell's values scatter about the glass's.", "atoms_in_the_cell": {"As": 20, "S": 13, "Se": 7, "Te": 60}, "structure": {"method": "A learned potential's quench, last relaxed in r²SCAN+rVV10 by our DFT code.", "cubic_cell_side_angstrom": 14.818, "positions_angstrom": {"As": [[12.12, 1.32, 7.6], [2.88, 5.82, 7.41], [4.19, 4.4, 13.34], [3.66, 8.73, 6.08], [8.09, 5.48, 9.66], [11.63, 4.84, 5.07], [3.27, 14.43, 13.17], [4.44, 2.71, 6.46], [12.37, 6.95, 1.84], [13.25, 12.58, 7.54], [7.88, 12.37, 2.08], [0.82, 6.66, 13.11], [6.12, 10.58, 7.92], [9.6, 5.51, 12.81], [0.56, 5.97, 10.74], [5.28, 1.98, 11.55], [11.54, 0.84, 9.99], [5.8, 12.02, 4.74], [6.9, 2.53, 8.44], [2.01, 8.05, 10.41]], "S": [[6.1, 4.56, 9.03], [11.27, 6.71, 3.88], [7.56, 5.72, 11.84], [5.71, 2.74, 13.67], [7.75, 13.09, 4.26], [5.17, 14.58, 11.94], [4.83, 6.92, 6.78], [1.16, 8.78, 12.37], [6.6, 10.11, 5.77], [4.01, 7.09, 11.02], [3.9, 10.11, 7.99], [13.46, 6.85, 13.79], [1.72, 7.61, 6.62]], "Se": [[10.71, 3.2, 3.28], [7.48, 1.61, 10.62], [4.28, 0.81, 4.98], [11.1, 6.23, 11.06], [2.75, 4.21, 5.54], [5.9, 11.01, 2.4], [2.07, 4.11, 10.66]], "Te": [[10.78, 11.45, 13.37], [10.5, 10.61, 6.63], [10.69, 14.16, 6.58], [1.78, 2.53, 1.41], [10.19, 14.22, 13.66], [14.47, 0.08, 7.66], [0.67, 0.18, 4.67], [9.29, 9.04, 1.88], [3.77, 11.91, 13.83], [12.39, 9.7, 4.83], [3.52, 7.64, 1.0], [8.03, 12.31, 11.86], [6.02, 6.87, 3.87], [4.56, 5.09, 1.03], [6.59, 14.29, 0.74], [13.03, 1.41, 3.97], [4.71, 2.28, 2.92], [13.94, 4.84, 1.65], [9.11, 7.51, 6.54], [8.61, 1.2, 1.27], [12.0, 13.03, 10.12], [14.49, 8.64, 2.41], [7.73, 5.37, 5.45], [6.19, 13.31, 7.53], [3.27, 1.51, 8.58], [11.13, 4.25, 0.99], [0.24, 11.67, 14.45], [12.28, 0.18, 0.52], [2.36, 10.83, 2.81], [12.55, 10.96, 0.67], [8.78, 1.27, 5.49], [11.59, 13.95, 3.1], [8.29, 10.04, 14.16], [14.56, 4.49, 7.66], [12.17, 8.19, 12.27], [11.53, 9.68, 9.16], [13.82, 8.59, 8.23], [10.03, 2.92, 12.25], [13.89, 12.11, 4.57], [13.77, 1.92, 10.77], [3.46, 13.74, 7.68], [5.41, 9.03, 11.49], [0.5, 11.27, 8.55], [7.73, 6.76, 1.66], [3.7, 13.16, 2.14], [1.16, 14.71, 1.81], [7.4, 2.96, 3.17], [12.26, 6.06, 7.76], [3.45, 11.21, 11.12], [6.12, 8.02, 14.2], [12.63, 2.96, 13.17], [9.3, 3.13, 7.47], [1.7, 13.75, 11.14], [1.58, 11.13, 5.53], [7.77, 7.99, 8.94], [1.86, 3.1, 13.19], [1.45, 6.57, 2.83], [14.39, 14.01, 13.03], [14.26, 4.39, 4.84], [9.24, 12.92, 9.42]]}}, "density": {"method": "The volume that VASP's r²SCAN+rVV10 gave after the learned potential's quench.", "known_error": "It was about 4% under the measured density in 32 chalcogenide glasses and films.", "g_per_cm3": 5.17}, "thermal_conductivity": {"method": "Calculated by the harmonic theory of Allen and Feldman, in r²SCAN+rVV10 without spin, by our plane-wave PAW DFT code. That relaxed the cell's atoms again at its volume, to 0.003 eV/Å, and found its force constants by perturbation theory, at 300 eV and Γ. They were interpolated to 4×4×4 wavevectors, with the long-ranged forces of the Born charges. A mode's diffusivity sums its couplings to the others by the heat flux, and we gave that sum's delta function a Gaussian's standard deviation of 0.31 meV, which is four spacings of the lower half of the modes. The modes have Bose–Einstein statistics, and the structure is frozen at every temperature. Anharmonicity, the long free paths of sound waves, any electrons' heat and a film's interfaces are left out.", "known_error": "It usually reads low, and it failed its check on changes. For about 35 chalcogenide glasses and films at room temperature, it gave a median of about 0.75 of the measured value, and 0.6 to 1.15 for eight in ten. Most bulk selenides read about 0.7, as did Ge₂Sb₂Te₅, the best-measured film, while one laboratory's films and two Te-rich glasses mostly read high. It followed the changes among bulk Ge–Ga–Se glasses, but among like tellurides it did worse than assuming none. Other temperatures are unchecked, and many such glasses soften or crystallise below 600 K.", "at_300_k_w_per_m_k": 0.141, "along_x_y_and_z_at_300_k_w_per_m_k": [0.132, 0.158, 0.135], "by_temperature_w_per_m_k": {"100 K": 0.133, "150 K": 0.138, "200 K": 0.14, "250 K": 0.141, "300 K": 0.141, "400 K": 0.142, "500 K": 0.142, "600 K": 0.142}}, "dielectric_response": {"method": "Perturbation theory in r²SCAN+rVV10 by our DFT code, on one shifted k-point, with the ions' part from the harmonic modes at Γ. One soft mode can dominate that part in a cell.", "known_error": "These weren't checked against measurements, and defect levels in a quenched cell's gap can inflate them. In 99 chalcogenide cells the electronic constant was a median 6% above that of a method in VASP, and the static one 9%. In this cell, the program warned that the k-points may be too few for this response.", "electronic_dielectric_constant": 16.2, "static_dielectric_constant": 34.4, "mean_born_charges_e": {"As": 1.84, "S": -1.53, "Se": -1.49, "Te": -0.11}}, "run_times": ["r²SCAN+rVV10 relaxation, perturbation theory with a field and Allen–Feldman sums in our DFT code (100 atoms): 1,434 s on 16 vCPUs (AMD EPYC)."]}